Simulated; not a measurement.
{"formula": "Ag2PtF6", "space_group": "P4_2/mnm", "property": "elastic stiffness", "method": {"name": "r²SCAN, from the stresses under small strains with the atoms relaxed, at 0 K", "program": "dft", "known_error": "In our tests of r²SCAN on semiconductors and insulators without moments, the bulk modulus was typically 6% from the measured one (167 crystals), and the shear modulus 4%, mostly too high (57)."}, "notes": ["The values leave out spin–orbit coupling.", "The remaining notes are on the crystal's structure and ground state.", "r²SCAN puts Cu's and Ag's filled d levels too high, so such a compound's gap is typically 1 to 2 eV too narrow, and can close."], "caution": "Some of these results are doubtful; see the notes after them.", "structure": {"cell": {"a": 5.173, "c": 10.523}, "sites": [["Ag", "4e", 0, 0, 0.3376], ["Pt", "2a", 0, 0, 0], ["F", "4f", 0.2675, 0.2675, 0], ["F", "8j", 0.3214, 0.3214, 0.3614]], "relaxed_in": "r²SCAN", "starting_structure": "a calculated one from the Open Quantum Materials Database"}, "values": {"bulk_modulus_GPa": null, "shear_modulus_GPa": null, "young_modulus_GPa": null, "poisson_ratio": null, "elastically_stable": null, "elastic_constants_GPa": null, "density_g_per_cm3": 6.19}, "ground_state": {"method": "r²SCAN", "program": "dft", "energy_above_hull_meV_per_atom": 0, "magnetic_order": "none"}, "notes_on_the_results": {"notes": ["A strain of about 1% moves atoms by up to 0.29 Å, too far for the stresses to be taken as linear in it, so there are no reliable elastic constants. The crystal is very soft along that motion, or unstable. Atoms of the site F1, counting that element's sites in the structure's order, move furthest, one of them roughly along [1−10], under the strain ε₂ = −1%, ε₅ = +1.5% (x along a and y in the plane of a and b).", "A linear fit to the stresses all the same gives, in GPa, C₁₁ = 14.7, C₁₂ = 12.5, C₁₃ = 39.5, C₃₃ = 93.1, C₄₄ = 3.8, C₆₆ = 31.0 (atoms relaxed under strains of about 1%, x along a and y in the plane of a and b). By those the crystal would be mechanically unstable, but such a fit can't show that it is. These numbers may be far off, and don't count as results."]}, "run_times": {"this_property": ["r²SCAN relaxation in a fixed cell for the elastic constants, 4 runs (18 atoms, 64 k-points): from 14 s (4 steps) to 25 s (8 steps) on 16 vCPUs (AMD EPYC), summing to 67 s."]}}